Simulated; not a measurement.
{"formula": "MnThTe3", "space_group": "Cmcm", "property": "lattice thermal conductivity", "of": {"temperature_K": 300}, "method": {"name": "the phonons' Boltzmann equation with three-phonon, four-phonon and isotope scattering but none by spins, and wave-like tunnelling between branches, on forces from r²SCAN+rVV10", "program": "The DFT code, phono3py 4.13 and FourPhonon 1.3, with our own scripts for the force constants", "known_error": "In our test of r²SCAN near 300 K on 44 crystals that are bonded in three dimensions, it lay typically 13% above single crystals' measured values and 50% above polycrystals', and one in ten was off by a factor of 2. None of those was a metal or a magnet, or held hydrogen."}, "notes": ["The crystal is taken as perfectly ordered, and any mixing of its elements on one kind of site, as in a solid solution, would usually lower the conductivity, and greatly if their masses differ widely.", "The conductivity is a mean over directions, for the perfect lattice as it is at 0 K, whether or not that survives to this temperature.", "The force constants were fitted to the forces in 64 randomly displaced supercells, with Born charges found by perturbation theory with PBEsol+U, on the crystal as relaxed in that, with a U of 3.9 eV on Mn.", "The strongest bonds set the cubic forces' share, which says little of a loosely held atom.", "The carriers' medians are weighted by the heat that each mode carries, and that of the free path needn't be the product of the other two. These medians follow whichever modes still carry the heat, so more scattering can raise them.", "The carriers' speed along a direction is only its part that way, and the figures that name no direction are of the mean.", "Branches are counted from the lowest at each wavevector.", "The phonons' mesh has 1,050 wavevectors, and a listed mode's share of the heat is that of all its equivalent wavevectors together. The modes nearest Γ also stand for the longer waves that the mesh misses, so their shares, and those of the lowest frequencies, depend on the mesh. The four-phonon rates are sampled at random, so the lifetime and share of a mode that is scattered mostly that way can be far off.", "Tunnelling between branches is in the conductivity, and is left out of the shares of the heat and of the medians.", "An element's sites are numbered in the order in which the structure lists them.", "The heat capacity and the diffusivity too are the vibrations' alone.", "Wavevectors q are in the reciprocal axes of the conventional cell.", "The vibrations are calculated without spin–orbit coupling, which can shift them with such heavy atoms.", "The remaining notes are on the crystal's structure and ground state.", "Without a U, the gap in r²SCAN+rVV10 of a compound with moments on an open d shell can be several times too narrow.", "With spin–orbit coupling a gap in r²SCAN+rVV10 is usually too narrow, so it needn't be nearer the real one than the gap without.", "r²SCAN+rVV10 can choose the wrong magnetic order, or give one to a crystal that really has none."], "caution": "The crystal's structure or ground state is in some doubt; see the notes after the results.", "structure": {"cell": {"a": 4.295, "b": 13.674, "c": 10.011}, "sites": [["Mn", "4a", 0, 0, 0], ["Th", "4c", 0, 0.2484, 0.25], ["Te", "4c", 0, 0.9187, 0.25], ["Te", "8f", 0, 0.3565, 0.5557]], "relaxed_in": "r²SCAN+rVV10", "starting_structure": "a guess, made by putting other elements into another crystal's structure, and relaxing or resizing it with learned potentials"}, "values": {"conductivity_W_per_m_K": 1.1, "conductivity_by_axis_W_per_m_K": {"a": 1.2, "b": 0.71, "c": 1.5}, "isotopically_pure_conductivity_W_per_m_K": 1.1, "conductivity_in_100_nm_grains_W_per_m_K": 0.94, "conductivity_by_axis_within_one_100_nm_grain_W_per_m_K": {"a": 1.0, "b": 0.57, "c": 1.2}, "frequency_below_which_heat_is_carried_in_100_nm_grains_cm-1": {"50%": 45, "90%": 110}, "percent_of_heat_by_the_lowest_three_branches_in_100_nm_grains": 54, "lattice_thermal_diffusivity_mm2_per_s": 0.82, "isochoric_heat_capacity_MJ_per_m3_K": 1.38, "heat_carriers": {"median_free_path_nm": 10, "median_speed_km_per_s": 1.7, "median_lifetime_ps": 6.2, "percent_of_heat_capacity_that_carries_half_the_heat": 1.6}, "heat_carriers_along_the_best_direction": {"median_speed_km_per_s": 1.6, "median_lifetime_ps": 5.4, "percent_of_heat_capacity_that_carries_half_the_heat": 0.94}, "heat_carriers_along_the_worst_direction": {"median_speed_km_per_s": 1.0, "median_lifetime_ps": 10, "percent_of_heat_capacity_that_carries_half_the_heat": 0.4}, "frequency_below_which_heat_is_carried_cm-1": {"50%": 39, "90%": 102}, "percent_of_heat_by_frequency_cm-1": {"0 to 20": 21, "20 to 40": 30, "40 to 60": 19, "60 to 80": 9, "80 to 100": 11, "100 to 120": 5, "120 to 140": 3, "over 140": 2}, "percent_of_heat_by_branch": {"1": 18, "2": 18, "3": 26, "4": 3, "5": 5, "6": 2, "7 to 30": 28}, "modes_that_carry_the_most_heat": [{"branch": 3, "at": "q = (0, 1/5, 1/7)", "equivalent_wavevectors": 4, "frequency_cm-1": 24, "speed_km_per_s": 3.5, "lifetime_ps": 29, "percent_of_heat": 3.1}, {"branch": 3, "at": "q = (0, 0, 1/7)", "equivalent_wavevectors": 2, "frequency_cm-1": 19, "speed_km_per_s": 3.9, "lifetime_ps": 40, "percent_of_heat": 2.9}, {"branch": 3, "at": "q = (1/15, 0, 1/7)", "equivalent_wavevectors": 4, "frequency_cm-1": 27, "speed_km_per_s": 3.7, "lifetime_ps": 22, "percent_of_heat": 2.7}, {"branch": 1, "at": "q = (1/15, 1/5, 0)", "equivalent_wavevectors": 4, "frequency_cm-1": 12, "speed_km_per_s": 1.6, "lifetime_ps": 110, "percent_of_heat": 2.7}, {"branch": 3, "at": "q = (1/15, 0, 0)", "equivalent_wavevectors": 2, "frequency_cm-1": 19, "speed_km_per_s": 3.6, "lifetime_ps": 28, "percent_of_heat": 2.0}, {"branch": 3, "at": "q = (0, 1/5, 0)", "equivalent_wavevectors": 2, "frequency_cm-1": 14, "speed_km_per_s": 2.9, "lifetime_ps": 43, "percent_of_heat": 1.8}, {"branch": 2, "at": "q = (0, 0, 1/7)", "equivalent_wavevectors": 2, "frequency_cm-1": 10, "speed_km_per_s": 2.1, "lifetime_ps": 66, "percent_of_heat": 1.4}, {"branch": 3, "at": "q = (1/15, 1/5, 1/7)", "equivalent_wavevectors": 8, "frequency_cm-1": 31, "speed_km_per_s": 3.4, "lifetime_ps": 7.6, "percent_of_heat": 1.4}], "heat_capacity_weighted_anharmonic_linewidth_percent_of_frequency": 3.8, "that_linewidth_without_four_phonon_scattering_percent": 2.5, "cubic_forces_at_classical_thermal_displacements_percent_of_harmonic": 19, "four_phonon_percent_of_heat_carrying_phonons_scattering": 16, "tunnelling_percent_of_conductivity": 15}, "ground_state": {"method": "r²SCAN+rVV10", "program": "dft", "energy_above_hull_meV_per_atom": 0, "magnetic_order": "antiferromagnetic"}, "notes_on_the_results": {"notes": ["The forces are those of the antiferromagnetic state that was calculated, at 0 K. Its spins then have less symmetry than the crystal, so the fit averages the force constants over their domains, and misses the harmonic forces by 0.4%. Heat that the spins carry is left out, and so is their scattering of phonons. That scattering would lower the lattice's part, above all where the spins are disordered. In our test at 300 K, MnF₂, MnO and MnTe, and NiO and Fe₂O₃ with a U, came out at 0.7 to 1.4 times their measured conductivities, but Cr₂O₃ at 3.4 times.", "The conductivity would be 22% higher without four-phonon scattering, and unchanged in the relaxation-time approximation.", "Our own correction for the longest sound waves, which phono3py's mesh samples poorly, gives 9% of the conductivity.", "The grains' walls are taken to scatter every phonon. The conductivity in grains includes 0.17 W/(m K) of tunnelling, which was calculated again with the walls' scattering added to the modes' widths. The values by axis within one grain include tunnelling.", "Tunnelling isn't calculated again for the mean values without four-phonon scattering and with one isotope of each element, but is held at 0.17 W/(m K).", "By the fitted force constants, the lowest optical mode at Γ is 55 cm⁻¹, moving the atoms mostly along a, with 66% of its kinetic energy on Mn and 34% on Te (34% on Te2); and the lowest mode of the waves that double the cell, at q = (0, 0, 1/2), is 32 cm⁻¹, moving the atoms mostly along b, with 53% of its kinetic energy on Te (36% on Te2 and 17% on Te1) and 38% on Th. Under 40 cm⁻¹ the fit can be off by tens of cm⁻¹, and can hide a weak instability. A mode can be low because its atoms are heavy, so these shares needn't show which atom is held most loosely.", "A separate calculation of its harmonic spectrum, by frozen waves, found no imaginary mode at its own wavevectors.", "The remaining notes are on the crystal's structure and ground state.", "The ground state's band edges weren't searched for again with spin–orbit coupling, so its gap with that may be too wide."]}, "run_times": {"this_property": ["Drawing of randomly displaced supercells: 1 s on 4 vCPUs (Intel Xeon).", "r²SCAN+rVV10 single point, 68 runs (spin-polarised): from 61 s (60 atoms, 2×2×2 k-mesh) to 11 min (100 atoms, 16 k-points) on 16 vCPUs (Intel Xeon), summing to 4.7 h.", "PBEsol+U single point, 4 runs (20 atoms, spin-polarised): from 15 s (12 k-points, light settings) to 31 s (20 k-points) on 4 vCPUs (Intel Xeon), summing to 83 s.", "PBEsol+U single point, 2 runs (20 atoms, spin-polarised): 26 s (72 k-points) and 38 s (96 k-points) on 16 vCPUs (Intel Xeon).", "PBEsol+U search for the lowest filling of the orbitals, 2 runs (20 atoms, 6 k-points, spin-polarised, light settings): 12 to 40 s each on 4 vCPUs (Intel Xeon).", "PBEsol+U relaxation (20 atoms, 36 k-points, spin-polarised, 6 steps): 39 s on 16 vCPUs (Intel Xeon).", "PBEsol+U single point with band energies, 2 runs (20 atoms, 72 k-points, spin-polarised): 52 s (bands at 27 k-points) and 2.6 min (bands at 109 k-points) on 16 vCPUs (Intel Xeon).", "PBEsol+U DFPT permittivity and Born charges with their ground state (20 atoms, 72 k-points, further k-points of its own for the field's response, spin-polarised): 13 min on 16 vCPUs (Intel Xeon).", "phono3py and FourPhonon, phonon Boltzmann transport with three-phonon scattering and randomly sampled four-phonon processes, after a fit of force constants to given forces (10 atoms, 1,050 three-phonon q-points): 3.0 min on 16 vCPUs (AMD EPYC).", "Together these used 81 vCPU-hours."]}}